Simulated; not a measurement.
{"formula": "AgGeO(AsO4)", "space_group": "C2/c", "property": "electric field gradients and quadrupole couplings", "method": {"name": "r²SCAN", "program": "dft", "known_error": "In our tests on 74 crystals, 83 quadrupole couplings of various elements lay typically 10% from the measured ones, and within 25% four times in five, though small ones can be far off."}, "notes": ["The gradients are for atoms at rest. Vzz is the tensor's principal value of largest size. A coupling is the size of eQVzz/h, for the isotope's tabulated quadrupole moment Q (Stone, IAEA, INDC(NDS)-0833, 2021). A site's number counts its element's sites in the structure's order.", "The remaining notes are on the crystal's structure and ground state.", "r²SCAN puts Cu's and Ag's filled d levels too high, so such a compound's gap is typically 0.8 to 1.5 eV too narrow, and can close."], "values": {"sites": {"Ag": {"Vzz_1e21_V_per_m2": 8.36, "asymmetry": 0.31}, "Ge": {"Vzz_1e21_V_per_m2": -14.7, "asymmetry": 0.54, "isotope": "73Ge", "quadrupole_coupling_size_MHz": 69.9, "highest_NQR_line_MHz": 11.4}, "As": {"Vzz_1e21_V_per_m2": 2.97, "asymmetry": 0.41, "Vzz_axis": "at 79° to its shortest bond (to O)", "isotope": "75As", "quadrupole_coupling_size_MHz": 22.3, "highest_NQR_line_MHz": 11.5}, "O1": {"Vzz_1e21_V_per_m2": 14.2, "asymmetry": 0.5, "isotope": "17O", "quadrupole_coupling_size_MHz": 8.79, "highest_NQR_line_MHz": 2.52}, "O2": {"Vzz_1e21_V_per_m2": 13.7, "asymmetry": 0.4, "isotope": "17O", "quadrupole_coupling_size_MHz": 8.5, "highest_NQR_line_MHz": 2.48}, "O3": {"Vzz_1e21_V_per_m2": 14.9, "asymmetry": 0.15, "isotope": "17O", "quadrupole_coupling_size_MHz": 9.25, "highest_NQR_line_MHz": 2.76}}}, "structure": {"cell": {"a": 6.707, "b": 8.81, "c": 6.83, "beta": 113.94}, "sites": [["Ag", "4e", 0, 0.334, 0.25], ["Ge", "4a", 0, 0, 0], ["As", "4e", 0, 0.6884, 0.25], ["O", "4e", 0, 0.0656, 0.25], ["O", "8f", 0.104, 0.2001, 0.6109], ["O", "8f", 0.195, 0.4262, 0.9226]], "relaxed_in": "r²SCAN", "starting_structure": "a calculated one from the Alexandria database"}, "ground_state": {"method": "r²SCAN", "program": "dft", "energy_above_hull_meV_per_atom": 40, "magnetic_order": "none"}, "notes_on_the_results": {"notes": ["By Löwdin's projections, As's p orbital along the axis of Vzz holds 0.65 electrons, and the two across it 0.67 each on average. These counts move charge from anions to cations, so they compare only between sites with like neighbours, and to about 0.03 electron. In our tests an imbalance of under 0.2 electron followed the gradient poorly."]}, "run_times": {"this_property": ["r²SCAN single point with electric field gradients (16 atoms, 245 k-points): 7 s on 16 vCPUs (AMD EPYC).", "r²SCAN single point (16 atoms, 245 k-points): 10 s on 16 vCPUs (AMD EPYC).", "Together these used 4.5 vCPU-minutes."]}}